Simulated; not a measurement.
{"formula": "C6H5BrN2", "space_group": "P2_1/c", "property": "effective masses", "method": {"name": "r²SCAN+rVV10 without spin–orbit coupling or phonons, as the bare bands' conductivity masses, averaged over each edge's carriers at 300 K", "program": "The DFT code and BoltzTraP2 26.3.1"}, "notes": ["A carrier's mass is the harmonic mean over directions.", "The distance to the next band is the least at one k-point, among the states within 0.1 eV of the edge.", "Values are capped at 50 mₑ. A heavier mass is only rough, and the interpolation's noise can make it far too light."], "caution": "The crystal's structure or ground state is in some doubt; see the notes after the results.", "values": {"electron_mass_mₑ": 4.0, "electron_masses_by_direction_mₑ": {"at 6° from c": 2.4, "at 6° from the normal to the bc plane": 4.3, "along b": 9.7}, "electron_density_of_states_mass_mₑ": 4.3, "effective_density_of_conduction_states_at_300_K_per_cm3": 2.3e+20, "conduction_bottom_at": "Γ", "distance_to_the_next_conduction_band_eV": 0.0, "hole_mass_mₑ": 4.5, "hole_masses_by_direction_mₑ": {"at 2° from a": 1.6, "along b": 32, "at 2° from the normal to the ab plane": "over 50"}, "hole_density_of_states_mass_mₑ": 8.1, "effective_density_of_valence_states_at_300_K_per_cm3": 5.7e+20, "valence_top_at": "Γ", "distance_to_the_next_valence_band_eV": 0.0}, "structure": {"cell": {"a": 7.198, "b": 12.221, "c": 8.537, "beta": 118.67}, "sites": [["C", "4e", 0.0705, 0.1424, 0.4593], ["C", "4e", 0.0986, 0.6824, 0.2043], ["C", "4e", 0.1425, 0.7052, 0.7258], ["C", "4e", 0.2215, 0.6091, 0.3399], ["C", "4e", 0.3089, 0.67, 0.8842], ["C", "4e", 0.3878, 0.6496, 0.4946], ["H", "4e", 0.0477, 0.6473, 0.6213], ["H", "4e", 0.1889, 0.5223, 0.3271], ["H", "4e", 0.3538, 0.5847, 0.9124], ["H", "4e", 0.4888, 0.5987, 0.6072], ["H", "4e", 0.4548, 0.209, 0.3691], ["N", "4e", 0.2025, 0.1103, 0.5943], ["N", "4e", 0.4245, 0.7426, 0.0119], ["Br", "4e", 0.2832, 0.0864, 0.1736]], "relaxed_in": "r²SCAN+rVV10", "starting_structure": "a measured one from the Crystallography Open Database"}, "ground_state": {"method": "r²SCAN+rVV10", "program": "dft", "energy_above_hull_meV_per_atom": 300, "magnetic_order": "none"}, "notes_on_the_results": {"notes": ["Holes, whose edge lies at Γ: 1.62 mₑ at 2° from a, 31.8 along b and 70 at 2° from the normal to the ab plane, with a harmonic mean of 4.53. Their density-of-states mass, with all bands and valleys, is 8.06 mₑ. At the edge's own wavevector, the next band lies 0.04 eV lower. Among the states within 0.1 eV of the edge, that vertical distance falls to zero.", "The remaining notes are on the crystal's structure and ground state.", "In our tests on crystals of molecules, so narrow a gap in r²SCAN+rVV10 was typically 25 to 40% narrower than HSE06's, which may itself be too narrow."], "on_the_method": {"known_error": "We have no test on crystals of molecules or on bands as narrow as its electrons' and holes', whose masses depend strongly on the functional, and whose real carriers often hop as small polarons."}}, "run_times": {"this_property": ["r²SCAN+rVV10 single point with band energies, 5 runs (56 atoms, 20 k-points): from 14 s (bands at 32 k-points) to 54 s (bands at 99 k-points) on 16 vCPUs, summing to 3.4 min.", "BoltzTraP2, band interpolation and Boltzmann transport (56 atoms, 14 bands, 309 irreducible k-points): 4 s on 4 vCPUs (AMD EPYC).", "Together these used 55 vCPU-minutes."]}}